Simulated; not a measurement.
{"formula": "CsPbInBr6", "space_group": "P312", "property": "refractive index and optical absorption", "method": {"name": "r²SCAN+rVV10 by independent particles, moved to HSE06's gap, without excitons, local fields, phonons or spin–orbit coupling", "program": "dft", "known_error": "In our tests on 54 crystals with direct gaps over 1.2 eV, it missed the refractive index measured below the gap by 3% on average, while Abbe numbers were about a quarter too high, and absorption near the edge was often only half the measured."}, "notes": ["If p, d or f levels of Pb form a band edge, spin–orbit coupling mixes them, which can brighten a weak or forbidden transition, though not one that parity forbids, and can shrink the spread between polarisations.", "The onsets share the error of HSE06's gap. In our tests on 31 oxides and halides of Zn, Cd, Ga, In, Ge, Sn or Sb, HSE06's gap was nearly always narrower than the measured one, by 0.55 eV on average.", "In our tests on five halides of Tl or Pb, HSE06's gap with the coupling was 0.4 to 1.0 eV narrower than the measured one.", "Coordinates of k are in the reciprocal axes of the conventional cell.", "The remaining notes are on the crystal's structure and ground state.", "Without spin–orbit coupling, the gap in r²SCAN+rVV10 of a halide of Tl or Pb is typically about 10% too narrow."], "caution": "Some of these results are doubtful; see the notes after them.", "values": {"refractive_index_at_long_wavelengths": 1.85, "electronic_permittivity": 3.41, "refractive_index_at_589_nm": 1.9, "refractive_index_at_589_nm_by_polarisation": {"across c": 1.92, "along c": 1.87}, "birefringence_at_long_wavelengths": 0.039, "birefringence_at_589_nm": 0.046, "abbe_number": 21, "onset_of_direct_absorption_at_1_per_μm_eV": 3.77, "onset_above_band_gap_eV": 0.24, "onset_of_direct_absorption_at_10_per_μm_eV": 4.7, "direct_absorption_at_589_nm_per_μm": 0, "efficiency_of_an_ideal_solar_cell_0.5_μm_thick_by_direct_absorption_percent": 0.2}, "structure": {"cell": {"a": 7.465, "c": 7.647}, "sites": [["Cs", "1a", 0, 0, 0], ["Pb", "1d", "1/3", "2/3", 0.5], ["In", "1f", "2/3", "1/3", 0.5], ["Br", "6l", 0.3869, 0.0333, 0.7093]], "relaxed_in": "r²SCAN+rVV10", "starting_structure": "a calculated one from the Alexandria database"}, "ground_state": {"method": "r²SCAN+rVV10", "program": "dft", "energy_above_hull_meV_per_atom": 66, "magnetic_order": "none"}, "notes_on_the_results": {"notes": ["Every transition is moved up by 0.60 eV, which makes the least direct gap 3.77 eV, as in HSE06. The band gap in HSE06 is 3.53 eV, and without phonons nothing is absorbed between the two.", "The transition across r²SCAN+rVV10's least direct gap, at a point near k = (0.13, 0.07, 0), is weak: its Kane energy 2|p|²/m is 0.11 eV, as a mean over polarisations (0.17 across c and 0.00 along c). The first transition at that point whose mean Kane energy is 1 eV or more lies 1.90 eV higher.", "Some polarisation reaches 1 per μm at 3.77 eV, but from 3.92 to 4.29 eV none does, and only at 4.32 eV do they all. By axis, it is first reached at 3.77 eV across c and 4.32 eV along c. In between, the strongest absorption falls back to 0.00 per μm, at 4.10 eV.", "Up to 11 eV, the mean ε₂, smoothed by 0.1 eV, has peaks of 6.2 at 5.7 eV, 7.2 at 6.5 eV, 4.0 at 8.4 eV and 3.2 at 10.5 eV.", "Spin–orbit coupling, which is left out, narrows the least direct gap by 0.09 eV, and may move the onsets by as much.", "A weaker band lies below the main absorption, and the onset at 1 per μm may be either's."]}, "run_times": {"this_property": ["HSE06 single point with band energies (9 atoms, 3×3×3 k-mesh, bands at 5 k-points): 20 s on 16 vCPUs (Intel Xeon).", "r²SCAN+rVV10 single point with independent-particle optics (9 atoms, 4×4×4 k-mesh, 101 bands, k·p interpolation between the k-points): 21 s on 4 vCPUs (AMD EPYC).", "r²SCAN+rVV10 single point with independent-particle optics (9 atoms, 4×4×4 k-mesh, 1 k-point for the optics, 25 empty bands): 55 s on 4 vCPUs (Intel Xeon).", "Together these used 10 vCPU-minutes."]}}